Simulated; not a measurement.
{"formula": "CsAg2InCl6", "space_group": "R3", "property": "electric field gradients and quadrupole couplings", "method": {"name": "r²SCAN+rVV10", "program": "dft", "known_error": "In our tests on 74 crystals, 83 quadrupole couplings of various elements lay typically 10% from the measured ones, and within 25% four times in five, though small ones can be far off."}, "notes": ["The gradients are for atoms at rest. Vzz is the tensor's principal value of largest size. A coupling is the size of eQVzz/h, for the isotope's tabulated quadrupole moment Q (Stone, IAEA, INDC(NDS)-0833, 2021). A site's number counts its element's sites in the structure's order.", "Spin–orbit coupling is left out, which can move the gradients at and beside In. In our tests it moved some heavy elements' by next to nothing, and Bi's in Bi₂Se₃ by over half.", "The remaining notes are on the crystal's structure and ground state.", "r²SCAN+rVV10 puts Cu's and Ag's filled d levels too high, so such a compound's gap is typically 1 to 2 eV too narrow, and can close."], "caution": "Some of these results are doubtful; see the notes after them.", "values": {"sites": {"Cs": {"Vzz_1e21_V_per_m2": 8.28, "asymmetry": 0.0, "isotope": "133Cs", "quadrupole_coupling_size_MHz": 0.686, "highest_NQR_line_MHz": 0.147}, "Ag1": {"Vzz_1e21_V_per_m2": 0.97, "asymmetry": 0.0}, "Ag2": {"Vzz_1e21_V_per_m2": -1.98, "asymmetry": 0.0}, "In": {"Vzz_1e21_V_per_m2": -1.45, "asymmetry": 0.0, "isotope": "115In", "quadrupole_coupling_size_MHz": 27.1, "highest_NQR_line_MHz": 4.51}, "Cl1": {"Vzz_1e21_V_per_m2": 11.4, "asymmetry": 0.79, "Vzz_axis": "towards a neighbouring In", "isotope": "35Cl", "quadrupole_coupling_size_MHz": 22.5, "highest_NQR_line_MHz": 12.3}, "Cl2": {"Vzz_1e21_V_per_m2": -8.45, "asymmetry": 0.91, "Vzz_axis": "at right angles to c", "isotope": "35Cl", "quadrupole_coupling_size_MHz": 16.7, "highest_NQR_line_MHz": 9.42}}}, "structure": {"cell": {"a": 6.921, "c": 19.296}, "sites": [["Cs", "3a", 0, 0, 0], ["Ag", "3a", 0, 0, 0.201], ["Ag", "3a", 0, 0, 0.7336], ["In", "3a", 0, 0, 0.5446], ["Cl", "9b", 0.0176, 0.3168, 0.4719], ["Cl", "9b", 0.135, 0.7924, 0.295]], "relaxed_in": "r²SCAN+rVV10", "starting_structure": "a calculated one from the Alexandria database"}, "ground_state": {"method": "r²SCAN+rVV10", "program": "dft", "energy_above_hull_meV_per_atom": 60, "magnetic_order": "none"}, "notes_on_the_results": {"notes": ["By Löwdin's projections, Cl1's p orbital along the axis of Vzz holds 1.70 electrons, and the two across it 1.90 each on average; Cl2's p orbital along the axis of Vzz holds 1.88 electrons, and the two across it 1.79 each on average. These counts move charge from anions to cations, so they compare only between sites with like neighbours, and to about 0.03 electron. In our tests an imbalance of under 0.2 electron followed the gradient poorly.", "Where the asymmetry is near 1, Vzz's sign and axis say little."]}, "run_times": {"this_property": ["r²SCAN+rVV10 single point with electric field gradients (10 atoms, 196 k-points): 67 s on 4 vCPUs (Intel Xeon).", "r²SCAN+rVV10 single point (10 atoms, 196 k-points): 62 s on 4 vCPUs (Intel Xeon).", "Together these used 8.6 vCPU-minutes."]}}